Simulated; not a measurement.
{"formula": "Y2Co2Si", "space_group": "C2/c", "property": "Bader charges", "method": {"name": "r²SCAN, with Bader's analysis of the density", "program": "our DFT code", "known_error": "In our tests on over 100 crystals, our DFT code's and VASP's mean charges of an element differed by 0.01 e in the median, and by about 0.3 e at most, in perchlorates, where our DFT code's match a calculation with all the electrons."}, "notes": ["A Bader charge is not an oxidation state: in a salt it's usually smaller, and in an alloy it also counts how the atoms share the space.", "Our own script averages the atoms' charges, and gives any maximum of the density on a bond between two like atoms of a non-metal or metalloid to those atoms.", "Electrons between the atoms, as in an electride, count as an atom's unless the density has a maximum there.", "The remaining notes are on the crystal's structure and ground state.", "r²SCAN puts the magnetic metals Cr, Fe and Co too low in energy beside many of their compounds, so one that has been made can seem unstable, most of all where that element is among its competing phases.", "r²SCAN can give a metal moments that are too large, or that the real one lacks, and can choose the wrong order."], "structure": {"cell": {"a": 8.992, "b": 5.416, "c": 7.482, "beta": 103.21}, "sites": [["Y", "8f", 0.1485, 0.1409, 0.1474], ["Co", "8f", 0.1387, 0.3607, 0.5025], ["Si", "4e", 0, 0.6171, 0.25]], "relaxed_in": "r²SCAN", "starting_structure": "a calculated one from the Alexandria database"}, "values": {"mean_charges_e": {"Y": 1.52, "Co": -1.05, "Si": -0.95}, "mean_basin_volumes_Å3": {"Y": 15.5, "Co": 18.2, "Si": 21.3}}, "ground_state": {"method": "r²SCAN", "program": "our DFT code", "energy_above_hull_meV_per_atom": 88, "magnetic_order": "antiferromagnetic"}, "run_times": {"this_property": ["Our DFT code, r²SCAN single point with Bader charges (10 atoms, 576 k-points, spin-polarised): 94 s on 16 vCPUs (AMD EPYC)."]}}